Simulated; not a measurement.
{"formula": "Tl4CdI6", "space_group": "P4/mnc", "property": "spin–orbit splittings at the band edges", "method": {"name": "r²SCAN with spin–orbit coupling", "program": "dft", "known_error": "In our tests on 11 semiconductors with no atom heavier than tellurium, r²SCAN's split-off energies were typically 5% under the measured ones (in Carrier and Wei, arXiv:cond-mat/0403409), while its gaps are usually too narrow, and its spin splittings have had only one test against measurement (Sakano et al., arXiv:1205.3005)."}, "notes": ["The bands, and so the gap, were made self-consistent with spin–orbit coupling, with no atom moved.", "The crystal has an inversion, which with time reversal keeps every level twofold, so no band's spins are split.", "The remaining notes are on the crystal's structure and ground state.", "Without spin–orbit coupling, the gap in r²SCAN+rVV10 of a halide of Tl or Pb is typically about 10% too narrow.", "With spin–orbit coupling a gap in r²SCAN+rVV10 is usually too narrow, so it needn't be nearer the real one than the gap without."], "caution": "The crystal's structure or ground state is in some doubt; see the notes after the results.", "structure": {"cell": {"a": 9.102, "c": 9.706}, "sites": [["Tl", "8g", 0.1457, 0.6457, 0.25], ["Cd", "2a", 0, 0, 0], ["I", "4e", 0, 0, 0.2933], ["I", "8h", 0.1417, 0.3122, 0]], "relaxed_in": "r²SCAN+rVV10", "starting_structure": "a measured one from the Crystallography Open Database"}, "values": {"r²SCAN_gap_without_the_coupling_eV": 2.37, "r²SCAN_gap_with_the_coupling_eV": 1.98, "valence_top_at": "Γ", "conduction_bottom_at": "Γ", "valence_spin_splitting_meV": 0, "valence_spin_splitting_coefficient_α_eV_Å": 0, "conduction_spin_splitting_meV": 0, "conduction_spin_splitting_coefficient_α_eV_Å": 0}, "measured": ["Measured: band gap 2.8 eV."], "ground_state": {"method": "r²SCAN+rVV10", "program": "dft", "energy_above_hull_meV_per_atom": 0, "magnetic_order": "none"}, "notes_on_the_results": {"notes": ["Without the coupling, neither edge is a threefold level that lies clear of the other bands, so no split-off energy is given.", "The remaining notes are on the crystal's structure and ground state.", "The ground state's band edges weren't searched for again with spin–orbit coupling, so its gap with that may be too wide."]}, "run_times": {"this_property": ["r²SCAN single point, 2 runs (22 atoms): 15 s (3×3×3 k-mesh) and 28 s (54 k-points) on 4 vCPUs (AMD EPYC).", "r²SCAN single point with band energies (22 atoms, 3×3×3 k-mesh, bands at 52 k-points): 17 s on 16 vCPUs (AMD EPYC).", "r²SCAN single point with band energies (22 atoms, 3×3×3 k-mesh, bands at 5 k-points): 17 s on 4 vCPUs (AMD EPYC).", "r²SCAN+SOC single point with band energies (22 atoms, 3×3×3 k-mesh, with a search for the band edges over many further k-points): 43 s on 16 vCPUs (AMD EPYC).", "Together these used 20 vCPU-minutes."]}}